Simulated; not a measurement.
{"formula": "DyPtSb", "space_group": "F-43m", "property": "lattice thermal conductivity", "of": {"temperature_K": 300}, "method": {"name": "the phonons' Boltzmann equation with three-phonon, four-phonon and isotope scattering, and wave-like tunnelling between branches, on forces from r²SCAN", "program": "Our DFT code, phono3py 4.13 and FourPhonon 1.3, with our own scripts for the force constants", "known_error": "In our test of r²SCAN near 300 K on 44 crystals that are bonded in three dimensions, it lay typically 13% above single crystals' measured values and 50% above polycrystals', and one in ten was off by a factor of 2."}, "notes": ["The crystal is taken as perfectly ordered, and any mixing of its elements on one kind of site, as in a solid solution, would usually lower the conductivity, and greatly if their masses differ widely.", "The conductivity is a mean over directions, for the perfect lattice as it is at 0 K, whether or not that survives to this temperature.", "The force constants were fitted to the forces in 78 randomly displaced supercells, with Born charges found by perturbation theory in our DFT code with r²SCAN.", "The strongest bonds set the cubic forces' share, which says little of a loosely held atom.", "The carriers' medians are weighted by the heat that each mode carries, and that of the free path needn't be the product of the other two. These medians follow whichever modes still carry the heat, so more scattering can raise them.", "Branches are counted from the lowest at each wavevector.", "The phonons' mesh has 4,913 wavevectors, and a listed mode's share of the heat is that of all its equivalent wavevectors together. The modes nearest Γ also stand for the longer waves that the mesh misses, so their shares, and those of the lowest frequencies, depend on the mesh.", "Tunnelling between branches is in the conductivity, and is left out of the shares of the heat and of the medians.", "The grains' walls are taken to scatter every phonon.", "The 4f levels of Dy, which scatter phonons and hold heat in a real crystal, are left out.", "Wavevectors q are in the reciprocal axes of the conventional cell.", "Our tests of these vibrations against measurement had no crystal with a partly filled 4f shell in the core.", "The values leave out spin–orbit coupling.", "The remaining notes are on the crystal's structure and ground state.", "Dy is calculated as trivalent, with its 4f electrons held in the core, so their moment and levels are left out. Its PAW file is pslibrary's, regenerated with an added f projector that was set by agreement with VASP.", "The ground state's band edges weren't searched for again with spin–orbit coupling, so its gap with that may be too wide. The ground state's two gaps alone don't show whether spin–orbit coupling has inverted the bands.", "With spin–orbit coupling a gap in r²SCAN is usually too narrow, unless the bands are inverted, so it needn't be nearer the real one than the gap without.", "The ground state's values with spin–orbit coupling are our DFT code's without it, plus the changes that VASP finds in r²SCAN, since our DFT code can't add it with our PAW files that hold 4f electrons in the core."], "caution": "The crystal's structure or ground state is in some doubt; see the notes after the results.", "values": {"conductivity_W_per_m_K": 5.6, "isotopically_pure_conductivity_W_per_m_K": 5.7, "conductivity_in_100_nm_grains_W_per_m_K": 3.8, "frequency_below_which_heat_is_carried_in_100_nm_grains_cm-1": {"50%": 71, "90%": 143}, "percent_of_heat_by_the_lowest_three_branches_in_100_nm_grains": 60, "lattice_thermal_diffusivity_mm2_per_s": 3.3, "isochoric_heat_capacity_MJ_per_m3_K": 1.71, "heat_carriers": {"median_free_path_nm": 24, "median_speed_km_per_s": 1.8, "median_lifetime_ps": 13, "percent_of_heat_capacity_that_carries_half_the_heat": 2.7}, "frequency_below_which_heat_is_carried_cm-1": {"50%": 53, "90%": 132}, "percent_of_heat_by_frequency_cm-1": {"0 to 20": 12, "20 to 40": 25, "40 to 60": 19, "60 to 80": 12, "80 to 100": 4, "100 to 120": 11, "120 to 140": 10, "140 to 160": 6, "over 160": 1}, "percent_of_heat_by_branch": {"1": 23, "2": 18, "3": 30, "4": 7, "5": 7, "6": 8, "7 to 9": 8}, "modes_that_carry_the_most_heat": [{"branch": 3, "at": "q = (2/17, 0, 0)", "equivalent_wavevectors": 6, "frequency_cm-1": 24, "speed_km_per_s": 3.9, "lifetime_ps": 120, "percent_of_heat": 4.1}, {"branch": 3, "at": "q = (1/17, 1/17, 1/17)", "equivalent_wavevectors": 8, "frequency_cm-1": 21, "speed_km_per_s": 4.0, "lifetime_ps": 76, "percent_of_heat": 3.7}, {"branch": 3, "at": "q = (3/17, 1/17, 1/17)", "equivalent_wavevectors": 24, "frequency_cm-1": 39, "speed_km_per_s": 3.7, "lifetime_ps": 37, "percent_of_heat": 3.3}, {"branch": 2, "at": "q = (1/17, 1/17, 1/17)", "equivalent_wavevectors": 8, "frequency_cm-1": 11, "speed_km_per_s": 2.1, "lifetime_ps": 200, "percent_of_heat": 2.8}, {"branch": 1, "at": "q = (1/17, 1/17, 1/17)", "equivalent_wavevectors": 8, "frequency_cm-1": 11, "speed_km_per_s": 2.1, "lifetime_ps": 200, "percent_of_heat": 2.8}, {"branch": 1, "at": "q = (2/17, 2/17, 0)", "equivalent_wavevectors": 12, "frequency_cm-1": 18, "speed_km_per_s": 2.1, "lifetime_ps": 130, "percent_of_heat": 2.0}, {"branch": 3, "at": "q = (2/17, 2/17, 0)", "equivalent_wavevectors": 12, "frequency_cm-1": 33, "speed_km_per_s": 3.8, "lifetime_ps": 36, "percent_of_heat": 1.9}, {"branch": 1, "at": "q = (2/17, 0, 0)", "equivalent_wavevectors": 6, "frequency_cm-1": 13, "speed_km_per_s": 2.1, "lifetime_ps": 170, "percent_of_heat": 1.7}], "heat_capacity_weighted_anharmonic_linewidth_percent_of_frequency": 0.9, "cubic_forces_at_classical_thermal_displacements_percent_of_harmonic": 16, "four_phonon_percent_of_heat_carrying_phonons_scattering": 8, "tunnelling_percent_of_conductivity": 1}, "structure": {"cell": {"a": 6.568}, "sites": [["Dy", "4a", 0, 0, 0], ["Pt", "4c", 0.25, 0.25, 0.25], ["Sb", "4b", 0.5, 0.5, 0.5]], "relaxed_in": "r²SCAN", "starting_structure": "a calculated one from the Materials Project"}, "ground_state": {"method": "r²SCAN", "program": "our DFT code", "energy_above_hull_meV_per_atom": 0, "magnetic_order_without_4f_moments": "none"}, "notes_on_the_results": {"notes": ["The conductivity would be 9% higher without four-phonon scattering, and 1% higher in the relaxation-time approximation.", "Our own correction for the longest sound waves, which phono3py's mesh samples poorly, gives 8% of the conductivity.", "By the fitted force constants, the lowest optical mode at Γ is 126 cm⁻¹, with 55% of its kinetic energy on Pt and 36% on Sb; and the lowest mode of the waves that double the cell, at L, is 64 cm⁻¹, moving the atoms mostly across the wavevector, with 68% of its kinetic energy on Pt and 25% on Dy. A mode can be low because its atoms are heavy, so these shares needn't show which atom is held most loosely.", "A separate calculation of its harmonic spectrum, by frozen waves, found no imaginary mode at its own wavevectors.", "The remaining notes are on the crystal's structure and ground state.", "Without spin–orbit coupling, a narrow gap in r²SCAN of a compound of Sb, Te, Hg or Tl can be too wide as well as too narrow."]}, "run_times": {"this_property": ["Drawing of randomly displaced supercells: 1 s on 4 vCPUs (Intel Xeon).", "Our DFT code, r²SCAN single point, 76 runs: from 14 s (21 atoms, 54 k-points) to 67 s (30 atoms, 80 k-points) on 16 vCPUs (AMD EPYC), summing to 35 min.", "Our DFT code, r²SCAN single point, 6 runs (18 atoms, 36 k-points): 32 to 44 s each on 4 vCPUs (AMD EPYC), summing to 3.8 min.", "Our DFT code, r²SCAN DFPT permittivity and Born charges with their ground state (3 atoms, 8×8×8 k-mesh, 10×10×10 non-uniform k-mesh for the field's response in a reduced basis): 86 s on 4 vCPUs (AMD EPYC).", "phono3py and FourPhonon, phonon Boltzmann transport with three-phonon scattering and randomly sampled four-phonon processes, after a fit of force constants to given forces (3 atoms, 4,913 three-phonon q-points): 92 s on 16 vCPUs (AMD EPYC).", "Together these used 10 vCPU-hours."]}}